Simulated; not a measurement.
{"reaction": "[Ce(H₂O)₈]³⁺ + C₃H₆NO₃⁻ ⇌ [Ce(C₃H₆NO₃)(H₂O)₆]²⁺ + 2 H₂O", "what": "Binding of C₃H₆NO₃⁻, to give Ce(III) with 1 × L-serinate, at a net charge of +2", "ligand": {"name": "L-serinate", "as_a_neutral_molecule": "C₃H₇NO₃", "SMILES_without_its_movable_protons,_and_with_its_donors_numbered": "[NH2:1][C@@H](C[O-:4])C([O-:2])=[O:3]"}, "about": "An equilibrium in water at 25 °C and infinite dilution, of the sort that decides what wet etches, cleans and polishes dissolve and keep in solution. A complex here has one central atom, and is given in its lowest form found, with whatever number of bound waters that has. Ions and ligands are crossed to fill series, so many of these species would really precipitate, polymerise or react further, or form too slowly to be seen, and none of that is considered.", "series": ["Binding of C₃H₆NO₃⁻, to give M(III) with 1 × L-serinate, at a net charge of +2", "Binding of L, with a charge of −1, to give Ce(III) with 1 × L, at a net charge of +2", "Binding of C₃H₆NO₃⁻, to give Ce(III) with n × L-serinate, at a net charge of +3 − n"], "method": {"solvent": "There are two models of the water, both inside a continuum. The fuller one gives each solute 12 explicit outer waters, beyond any that are bound to its centre. The other has no outer waters. The continuum has no hydrogen bonds, and hydrates small or highly charged ions too weakly, so without outer waters a reaction that neutralises charge is often too favourable by many powers of ten.", "structures": "The learned potential OrbMol-v2, with a cheap continuum and corrections from DFT, searched the number of bound waters, the donors, the protons' places, the shape and the conformation. The lowest forms were then relaxed in B3LYP-D4 by PySCF, in C-PCM water with SMD's radii, with def2-SVP on H to F, def2-TZVP on heavier atoms (less the main groups' f functions), and diffuse functions on N, chalcogens and halogens. They were ranked by their free energy in ωB97M-V, the main method, less 8 kJ/mol for each bound water, which is our estimate of its gain from outer waters. The lowest was given outer waters, as were any close second and any likely form with one or two more bound waters, which may last only among outer ones. The lowest of those was then taken, by that method and the potential's vibrations, or by DFT's own where those were in doubt. It's used in every method. The model with no outer waters uses the form from which that cluster was begun, which needn't be its own lowest. Except under its clusters, a species is described below as it is with no outer waters.", "outer_waters": "The learned potential searched about 250 arrangements of the outer waters on that form, and B3LYP-D4 relaxed the whole of the likeliest cluster in which the solute keeps its protons and ligands. Its vibrations are from one-sided differences of DFT's forces, less the potential's estimate of their anharmonic error. A solute X has the chemical potential of X(H₂O)₁₂, less that of (H₂O)₁₂ at a twelfth of the liquid's concentration. One minimum so stands for the liquid's many arrangements. Bound waters may come off as it relaxes, which leaves more than 12 outer ones, and those further ones are subtracted at water's own chemical potential. The solute's conformation isn't searched again among the waters, so it may keep an inner hydrogen bond that they would really open. A free ligand, or an ion with only water's ligands, usually has the mean of two or three independent searches. Any CCSD(T) value with outer waters is ωB97M-V's, plus what CCSD(T) changes in the reaction without them, in which each proton is for this counted as H₃O⁺ less H₂O. There is none if a species has another form among the waters.", "free_energies": "All methods share the terms for nuclear motion: a rigid rotor with B3LYP-D4's unscaled harmonic vibrations, from differences of its forces, with Grimme's free-rotor entropy for modes under about 100 cm⁻¹. Small imaginary wavenumbers, which waters' nearly free turns often give, count as real. The terms include the spin's multiplicity and the symmetry number, which for a complex and its clusters is that of its donors on the nearest ideal polyhedron, halved if it's chiral and its ligand isn't. A linear complex has the whole molecule's, if that is larger. Other forms, conformers and orbital degeneracy aren't counted. Solutes are at 1 mol/L, and water is the pure liquid.", "stand_ins": "So it searched again, with a closed-shell element standing in for the centre, for the forms and outer waters of [Ce(H₂O)₈]³⁺, and for the forms and outer waters of [Ce(C₃H₆NO₃)(H₂O)₆]²⁺. DFT relaxed both results with the real element, and the second was taken if it was clearly lower or a new form.", "energies": "Final energies are single points by PySCF, in the def2-TZVPD basis with density fitting, in SMD's continuum of water at 25 °C, with SMD18's radii for Br and I and at least 2 Å for each metal. Elements past Kr have def2's scalar-relativistic core potentials, and there is no other relativity, no spin–orbit coupling and no counterpoise correction. The second continuum is C-PCM, with 1.2 times the van der Waals radii (1.32 Å for H, and at least 2.4 Å for metals) and no surface tensions. The values in a vacuum are on the same structures. There most ions with two or more negative charges don't bind their last electrons, which only the basis holds in. Ce has def2-TZVP, with no diffuse functions. Open shells are unrestricted. Several fillings of the centre's open shell were tried where its levels lie close. ", "water": "With outer waters, a water molecule's chemical potential is the step from (H₂O)₁₂ to (H₂O)₁₃, by the means of about 16 searches of each. Without them, it's that of one molecule in the continuum, at 55.34 mol/L.", "properties": "Charges, spins and Wiberg's bond orders are of ωB97M-V's orbitals in SMD, in intrinsic atomic orbitals that are built on the free atoms' Hartree–Fock orbitals. The frontier levels are that calculation's too, where the lowest empty one is often a diffuse state, and the dipole is about the centre of mass.", "tests": "Of 464 species that were searched again with twice the starts, 13 came out over 14 kJ/mol lower with outer waters, which is 2.5 powers of ten in a constant, and 13 as much higher. The largest fall was 25 kJ/mol. Of 925 searches of outer waters on ions that had several, 1 ended over 25 kJ/mol above their middle one, or the lower of two. Such a stray is left out, but wouldn't be noticed in a complex with a ligand, which nearly always has only one. In 189 reactions with no outer waters, ωB97M-V/def2-QZVPPD was 2.9 kJ/mol from the main method on average (4.2% of their free energies' mean size). In 189 reactions with no outer waters, ωB97M-V by Psi4 was 0.9 kJ/mol from the main method on average (1.3% of their free energies' mean size).", "runs": "The runs below include those on rival forms, whose warnings needn't apply to the forms that are used."}, "results": [{"model": "with 12 outer waters", "equation": "[Ce(H₂O)₈]³⁺ + C₃H₆NO₃⁻ ⇌ [Ce(C₃H₆NO₃)(H₂O)₆]²⁺ + 2 H₂O", "known_error": "Against 553 binding constants that were measured, or follow from measured constants, ωB97M-V's values with 12 outer waters were 2.5 powers of ten off on average (50% of their mean size), with a mean error of +1.8. The other methods' average misses were: PBE0-D3(BJ) 3.3, r²SCAN-D4 2.9, CCSD(T) 2.5 (on 131). Between like-charged cases that differ only in the ion or the ligand, the 2741 changes were off by 67% of their measured mean size, and 92% of the 1754 of a power of ten or more had the right sign. Within one oxidation state, the 2708 changes were off by 67% of their measured mean size, and 92% of the 1736 of a power of ten or more had the right sign. The check of ωB97M-V, whose marks were 2 powers of ten, 50% and 85%, was missed. For the 172 with a ligand that we class, like this one, as binding by two donors, the mean error was +2.3, with a standard deviation of 1.8. For the 51 with this case's charges, the mean error was +0.3, with a standard deviation of 2.1. For the 12 with this ion, the mean error was +1.8, with a standard deviation of 2.0. For the 3 with this ligand, the mean error was +3.3.", "scatter": "Independent searches of one solute's outer waters scatter by about 6 kJ/mol, which here is a standard deviation of about 1.4 in the value.", "log₁₀ K of binding": {"ωB97M-V": 6.7, "PBE0-D3(BJ)": 7.1, "r²SCAN-D4": 7.1}, "agreement": "The 3 methods agree in sign, and span 0.4, or 6% of ωB97M-V's value. They share the structures and the model of the water, whose errors aren't in that spread."}, {"model": "with no outer waters", "equation": "[Ce(H₂O)₈]³⁺ + C₃H₆NO₃⁻ ⇌ [Ce(C₃H₆NO₃)(H₂O)₆]²⁺ + 2 H₂O", "known_error": "Against 553 binding constants that were measured, or follow from measured constants, ωB97M-V's values with no outer waters were 9.3 powers of ten off on average (185% of their mean size), with a mean error of +9.3. The other methods' average misses were: PBE0-D3(BJ) 10.0, r²SCAN-D4 10.1, LC-ωPBE-D3(BJ) 10.4, CCSD(T) 9.1 (on 188). Between like-charged cases that differ only in the ion or the ligand, the 2741 changes were off by 121% of their measured mean size, and 93% of the 1754 of a power of ten or more had the right sign. Within one oxidation state, the 2708 changes were off by 120% of their measured mean size, and 93% of the 1736 of a power of ten or more had the right sign. The check of ωB97M-V, whose marks were 2 powers of ten, 50% and 85%, was missed. For the 172 with a ligand that we class, like this one, as binding by two donors, the mean error was +9.8, with a standard deviation of 4.6. For the 51 with this case's charges, the mean error was +10.5, with a standard deviation of 5.4. For the 12 with this ion, the mean error was +8.8, with a standard deviation of 4.4. For the 3 with this ligand, the mean error was +8.5.", "log₁₀ K of binding": {"ωB97M-V": 11.1, "PBE0-D3(BJ)": 10.8, "r²SCAN-D4": 11.2, "LC-ωPBE-D3(BJ)": 11.5}, "agreement": "The 4 methods agree in sign, and span 0.7, or 6% of ωB97M-V's value. They share the structures and the model of the water, whose errors aren't in that spread.", "in_another_continuum": {"ωB97M-V in C-PCM": 20.6}}], "free_energy's_parts_kJ_per_mol": {"ωB97M-V energy in a vacuum": -1130.0, "ωB97M-V SMD solvation": 1066.3, "B3LYP-D4 nuclear motion, with spin and symmetry": 0.3, "total with no outer waters": -63.4, "ωB97M-V change to the model with outer waters": 25.3, "total with 12 outer waters": -38.1}, "species": [{"species": "[Ce(H₂O)₈]³⁺", "spin": "doublet", "spins_tried": ["doublet"], "ωB97M-V_⟨S²⟩": 0.75, "coordination_number": 8, "shape": "square antiprismatic", "bonds_to_the_centre": [{"donor": "H₂O", "B3LYP-D4_lengths_Å": [2.553, 2.557, 2.558, 2.562, 2.57, 2.571, 2.587, 2.587], "ωB97M-V_bond_orders": [0.32, 0.32, 0.32, 0.32, 0.31, 0.31, 0.3, 0.3]}], "ωB97M-V_charges_e": {"Ce": 1.59, "H₂O, on average": 0.18}, "ωB97M-V_spin_on_the_centre": 1.0, "most_positive_proton": {"on": "O", "ωB97M-V_charge_e": 0.432, "B3LYP-D4_bond_length_Å": 0.971}, "ωB97M-V_levels_eV": {"highest filled": -9.406, "lowest empty": 0.148}, "ωB97M-V_dipole_D": 0.64, "ωB97M-V_SMD_solvation_energy_kJ_per_mol": -1853.2, "B3LYP-D4_zero_point_energy_kJ_per_mol": 493.0, "symmetry_number": 8, "searched": {"relaxations by the learned potential": 528, "constitutions ranked by DFT": 22, "forms that DFT began to relax": 13}, "other_forms": [{"form": "[Ce(H₂O)₉]³⁺", "spin": "doublet", "shape": "tricapped trigonal prismatic", "donors": {"H₂O": 9}, "free_energy_above_it_with_no_outer_waters_kJ_per_mol": {"ωB97M-V": -2.5, "PBE0-D3(BJ)": 3.0, "r²SCAN-D4": -5.6, "LC-ωPBE-D3(BJ)": 4.5}}, {"form": "[Ce(H₂O)₇]³⁺", "spin": "doublet", "shape": "capped octahedral", "donors": {"H₂O": 7}, "free_energy_above_it_with_no_outer_waters_kJ_per_mol": {"ωB97M-V": 10.2, "PBE0-D3(BJ)": 6.1, "r²SCAN-D4": 14.4, "LC-ωPBE-D3(BJ)": 4.2}}], "forms_compared_with_outer_waters": {"about": "Each is from its own search, and as DFT left it. ", "forms": [{"form": "[Ce(H₂O)₈]³⁺", "spin": "doublet", "shape": "square antiprismatic", "donors": {"H₂O": 8}}, {"form": "[Ce(H₂O)₉]³⁺", "spin": "doublet", "shape": "capped square antiprismatic", "donors": {"H₂O": 9}}]}, "its_clusters_with_outer_waters": [{"hydrogen_bonds_given_to_the_outer_waters": 15, "hydrogen_bonds_taken_from_them": 6, "ωB97M-V_charge_on_them_e": 0.63, "B3LYP-D4_bonds_to_the_centre_Å": {"H₂O": [2.527, 2.54, 2.597, 2.598, 2.6, 2.601, 2.615, 2.618]}, "ωB97M-V_chemical_potential_less_that_with_no_outer_waters_kJ_per_mol": -4.1}, {"hydrogen_bonds_given_to_the_outer_waters": 15, "hydrogen_bonds_taken_from_them": 2, "ωB97M-V_charge_on_them_e": 0.85, "B3LYP-D4_bonds_to_the_centre_Å": {"H₂O": [2.527, 2.531, 2.538, 2.554, 2.568, 2.568, 2.625, 2.665]}, "ωB97M-V_chemical_potential_less_that_with_no_outer_waters_kJ_per_mol": -20.2}]}, {"species": "C₃H₆NO₃⁻", "spin": "singlet", "the_ligands'_movable_protons_are_on": {"alcohol O": 1}, "most_positive_proton": {"on": "O", "ωB97M-V_charge_e": 0.382, "B3LYP-D4_bond_length_Å": 0.977}, "ωB97M-V_most_negative_donor's_charge_e": -0.78, "ωB97M-V_levels_eV": {"highest filled": -9.376, "lowest empty": 1.134}, "ωB97M-V_dipole_D": 9.94, "ωB97M-V_SMD_solvation_energy_kJ_per_mol": -302.2, "B3LYP-D4_zero_point_energy_kJ_per_mol": 261.7, "symmetry_number": 1, "searched": {"relaxations by the learned potential": 352, "constitutions ranked by DFT": 6, "forms that DFT began to relax": 11}, "its_clusters_with_outer_waters": [{"hydrogen_bonds_given_to_the_outer_waters": 1, "hydrogen_bonds_taken_from_them": 7, "ωB97M-V_charge_on_them_e": -0.46, "ωB97M-V_chemical_potential_less_that_with_no_outer_waters_kJ_per_mol": -17.2}, {"hydrogen_bonds_given_to_the_outer_waters": 2, "hydrogen_bonds_taken_from_them": 6, "ωB97M-V_charge_on_them_e": -0.38, "ωB97M-V_chemical_potential_less_that_with_no_outer_waters_kJ_per_mol": -5.8}, {"hydrogen_bonds_given_to_the_outer_waters": 2, "hydrogen_bonds_taken_from_them": 7, "ωB97M-V_charge_on_them_e": -0.45, "ωB97M-V_chemical_potential_less_that_with_no_outer_waters_kJ_per_mol": -11.1}]}, {"species": "[Ce(C₃H₆NO₃)(H₂O)₆]²⁺", "spin": "doublet", "spins_tried": ["doublet"], "ωB97M-V_⟨S²⟩": 0.75, "coordination_number": 9, "shape": "capped square antiprismatic", "bonds_to_the_centre": [{"donor": "carboxyl O of C₃H₆NO₃", "B3LYP-D4_lengths_Å": [2.463], "ωB97M-V_bond_orders": [0.42]}, {"donor": "alcohol OH of C₃H₆NO₃", "B3LYP-D4_lengths_Å": [2.627], "ωB97M-V_bond_orders": [0.28]}, {"donor": "amine N of C₃H₆NO₃", "B3LYP-D4_lengths_Å": [2.664], "ωB97M-V_bond_orders": [0.33]}, {"donor": "H₂O", "B3LYP-D4_lengths_Å": [2.588, 2.61, 2.615, 2.621, 2.623, 2.626], "ωB97M-V_bond_orders": [0.3, 0.29, 0.28, 0.28, 0.28, 0.28]}], "ωB97M-V_charges_e": {"Ce": 1.43, "C₃H₆NO₃": -0.38, "H₂O, on average": 0.16}, "ωB97M-V_spin_on_the_centre": 1.01, "the_ligands'_movable_protons_are_on": {"alcohol O, bound to the centre": 1}, "most_positive_proton": {"on": "O", "ωB97M-V_charge_e": 0.427, "B3LYP-D4_bond_length_Å": 0.971}, "ωB97M-V_levels_eV": {"highest filled": -8.948, "lowest empty": 0.247}, "ωB97M-V_dipole_D": 25.76, "ωB97M-V_SMD_solvation_energy_kJ_per_mol": -1027.5, "B3LYP-D4_zero_point_energy_kJ_per_mol": 638.9, "symmetry_number": 1, "searched": {"relaxations by the learned potential": 1060, "constitutions ranked by DFT": 148, "forms that DFT began to relax": 37}, "other_forms": [{"form": "[Ce(C₃H₆NO₃)(H₂O)₅]²⁺", "spin": "doublet", "shape": "dodecahedral", "donors": {"amine N of C₃H₆NO₃": 1, "alcohol OH of C₃H₆NO₃": 1, "carboxyl O of C₃H₆NO₃": 1, "H₂O": 5}, "the_ligands'_movable_protons_are_on": {"alcohol O, bound to the centre": 1}, "free_energy_above_it_with_no_outer_waters_kJ_per_mol": {"ωB97M-V": 4.6, "PBE0-D3(BJ)": -1.3, "r²SCAN-D4": 7.2, "LC-ωPBE-D3(BJ)": -2.6}}, {"form": "[Ce(C₃H₆NO₃)(H₂O)₇]²⁺", "spin": "doublet", "shape": "tricapped trigonal prismatic", "donors": {"amine N of C₃H₆NO₃": 1, "carboxyl O of C₃H₆NO₃": 1, "H₂O": 7}, "the_ligands'_movable_protons_are_on": {"alcohol O": 1}, "free_energy_above_it_with_no_outer_waters_kJ_per_mol": {"ωB97M-V": 24.0, "PBE0-D3(BJ)": 21.9, "r²SCAN-D4": 20.1, "LC-ωPBE-D3(BJ)": 28.1}}], "B3LYP-D4_harmonic_wavenumbers_cm⁻¹": "48i 28i 12 45 56 63 69 78 86 87 94 101 103 110 110 116 119 132 140 150 159 172 194 198 204 211 225 232 235 250 256 271 279 282 287 298 301 344 361 387 389 394 405 412 414 451 518 593 719 815 866 929 980 1007 1044 1126 1161 1202 1250 1337 1352 1401 1429 1470 1559 1562 1564 1568 1568 1583 1596 1626 3051 3076 3114 3480 3554 3756 3756 3757 3757 3759 3761 3795 3833 3836 3836 3837 3839 3841", "B3LYP-D4_atoms_Å": "Ce 0.000 0.000 0.000; N 1.713 -1.713 -1.108; C 0.864 -2.734 -1.736; C 0.160 -3.515 -0.630; O -0.558 -2.562 0.167; C -0.185 -2.035 -2.625; O -0.550 -0.872 -2.236; O -0.635 -2.632 -3.618; H 2.280 -1.234 -1.811; H 2.367 -2.150 -0.453; H 1.429 -3.451 -2.354; H -0.529 -4.259 -1.057; H 0.910 -4.032 -0.009; O 1.697 1.447 -1.313; O -0.423 -0.612 2.513; O 0.017 2.233 1.382; O -2.563 -0.250 0.423; O 2.249 -0.039 1.350; O -1.283 1.836 -1.349; H -0.594 2.260 2.135; H 2.484 1.719 -0.815; H -3.048 0.565 0.630; H -1.925 2.363 -0.849; H 3.084 -0.051 0.857; H -1.196 -0.191 2.922; H 1.312 2.269 -1.657; H -0.833 -2.954 1.009; H -0.168 3.040 0.875; H -1.786 1.452 -2.085; H 0.310 -0.455 3.129; H -2.824 -0.885 1.109; H 2.321 0.724 1.947", "its_clusters_with_outer_waters": [{"hydrogen_bonds_given_to_the_outer_waters": 12, "hydrogen_bonds_taken_from_them": 5, "ωB97M-V_charge_on_them_e": 0.43, "B3LYP-D4_bonds_to_the_centre_Å": {"carboxyl O of C₃H₆NO₃": [2.525], "amine N of C₃H₆NO₃": [2.673], "alcohol OH of C₃H₆NO₃": [2.685], "H₂O": [2.552, 2.57, 2.602, 2.62, 2.646, 2.746]}, "ωB97M-V_chemical_potential_less_that_with_no_outer_waters_kJ_per_mol": -16.2}], "the_first_cluster's_B3LYP-D4_atoms_Å": "Ce 0.000 0.000 0.000; N 1.562 -1.961 -0.930; C 0.657 -2.953 -1.520; C -0.177 -3.560 -0.386; O -0.866 -2.522 0.313; C -0.297 -2.252 -2.492; O -0.542 -1.024 -2.243; O -0.839 -2.907 -3.406; H 2.196 -1.588 -1.639; H 2.142 -2.396 -0.210; H 1.179 -3.765 -2.052; H -0.889 -4.299 -0.781; H 0.500 -4.065 0.322; O 1.278 1.497 -1.625; O -0.030 -0.563 2.558; O -0.058 2.281 1.340; O -2.493 -0.011 0.745; O 2.374 0.103 0.978; O -1.768 1.642 -1.311; H -0.546 2.154 2.190; H 2.019 2.057 -1.288; H -3.030 0.543 1.360; H -2.503 1.226 -0.823; H 3.113 0.065 0.320; H -0.505 0.137 3.065; H 0.819 2.033 -2.323; H -1.819 -2.517 0.042; H -0.515 3.013 0.862; H -1.893 1.404 -2.259; H 0.874 -0.567 2.907; H -3.042 -0.761 0.429; H 2.521 0.946 1.458; O -1.509 4.044 -0.178; H -1.626 3.272 -0.789; H -1.138 4.766 -0.707; O 2.532 2.732 1.900; H 2.720 3.191 2.732; H 1.547 2.720 1.789; O -3.857 4.138 1.242; H -4.590 4.262 0.619; H -3.039 4.182 0.689; O -3.446 -2.297 -0.436; H -3.525 -2.285 -1.427; H -4.105 -2.931 -0.116; O -3.793 1.706 2.422; H -3.890 2.598 1.990; H -4.645 1.508 2.839; O 3.430 2.893 -0.652; H 3.203 3.010 0.303; H 3.679 3.767 -0.986; O -3.514 -2.269 -3.152; H -3.675 -1.371 -3.480; H -2.570 -2.456 -3.379; O 4.421 0.277 -0.861; H 4.003 0.004 -1.708; H 4.286 1.248 -0.845; O -1.380 1.578 3.613; H -2.329 1.646 3.336; H -1.302 2.020 4.472; O 0.136 2.806 -3.711; H -0.357 3.608 -3.479; H -0.554 2.140 -3.932; O -1.667 0.729 -3.890; H -1.295 -0.064 -3.419; H -2.410 0.421 -4.430; O 2.853 -0.234 -3.144; H 3.170 0.185 -3.957; H 2.229 0.411 -2.737"}], "run_times": ["a search by a learned potential (OrbMol-v2, with a cheap continuum), with single points by B3LYP-D4 in C-PCM water in PySCF, 3 runs (3 to 31 atoms): 18 to 640 s each on 8 vCPUs (AMD EPYC).", "relaxation of the likeliest forms by B3LYP-D4 in C-PCM water, in PySCF, 7 runs (28 to 38 atoms): 551 to 5,051 s each on 16 vCPUs (AMD EPYC, Intel Xeon).", "a search by a learned potential (OrbMol-v2, with a cheap continuum), with single points and forces by B3LYP-D4 in C-PCM water in PySCF, 2 runs (13 to 31 atoms): 180 to 680 s each on 8 vCPUs (AMD EPYC).", "a search by a learned potential (OrbMol-v2, with a cheap continuum and a closed-shell stand-in for the centre), with single points by B3LYP-D4 in C-PCM water in PySCF (28 atoms): 506 s on 8 vCPUs (AMD EPYC).", "a search by a learned potential (OrbMol-v2, with a cheap continuum and a closed-shell stand-in for the centre), with single points and forces by B3LYP-D4 in C-PCM water in PySCF (28 atoms): 740 s on 8 vCPUs (AMD EPYC).", "relaxation of the likeliest forms by B3LYP-D4 in C-PCM water, in PySCF (19 atoms): 372 s on 8 vCPUs (AMD EPYC).", "relaxation of the likeliest forms by B3LYP-D4 in C-PCM water, in PySCF, 3 runs (3 to 13 atoms): 17 to 262 s each on 4 vCPUs (AMD EPYC).", "vibrations by B3LYP-D4 in C-PCM water, in PySCF, 2 runs (3 to 13 atoms): 5 to 291 s each on 4 vCPUs (AMD EPYC).", "def2-TZVPD single points in PySCF, in four functionals in SMD water, and in ωB97M-V also in C-PCM and a vacuum, 8 runs (3 to 25 atoms): 11 to 1,155 s each on 4 vCPUs (AMD EPYC, Intel Xeon).", "def2-TZVPD single points in PySCF, in four functionals in SMD water, and in ωB97M-V also in C-PCM and a vacuum, 14 runs (26 to 35 atoms): 748 to 2,639 s each on 8 vCPUs (AMD EPYC, Intel Xeon).", "vibrations by B3LYP-D4 in C-PCM water, in PySCF, 7 runs (28 to 35 atoms): 894 to 1,458 s each on 32 vCPUs (AMD EPYC, Intel Xeon).", "vibrations by B3LYP-D4 in C-PCM water, in PySCF, 2 runs (22 to 25 atoms): 736 to 1,107 s each on 16 vCPUs (AMD EPYC).", "a search of outer waters by a learned potential (OrbMol-v2, with a cheap continuum), 8 runs (49 to 68 atoms): 512 to 1,706 s each on 32 vCPUs (AMD EPYC, Intel Xeon).", "relaxation with outer waters by B3LYP-D4 in C-PCM water, in PySCF, 10 runs (61 to 68 atoms): 1,302 to 4,605 s each on 32 vCPUs (AMD EPYC, Intel Xeon).", "a search of outer waters by a learned potential (OrbMol-v2, with a cheap continuum), with a closed-shell stand-in for the centre, 5 runs (61 to 68 atoms): 1,650 to 2,475 s each on 32 vCPUs (AMD EPYC, Intel Xeon).", "def2-TZVPD single points in PySCF, in three functionals in SMD water, 4 runs (61 to 64 atoms): 1,321 to 1,954 s each on 32 vCPUs (AMD EPYC, Intel Xeon).", "vibrations with outer waters by B3LYP-D4 in C-PCM water, in PySCF, 24 runs (49 to 68 atoms): 897 to 5,551 s each on 32 vCPUs (AMD EPYC, Intel Xeon).", "relaxation with outer waters by B3LYP-D4 in C-PCM water, in PySCF, 3 runs (49 atoms): 456 to 813 s each on 16 vCPUs (AMD EPYC).", "def2-TZVPD single points in PySCF, in three functionals in SMD water, 3 runs (49 atoms): 690 to 981 s each on 16 vCPUs (AMD EPYC).", "a search by a learned potential (OrbMol-v2, with a cheap continuum), with single points by B3LYP-D4 in C-PCM water in PySCF, 2 runs (35 atoms): 1,616 to 1,804 s each on 16 vCPUs (AMD EPYC, Intel Xeon).", "a search by a learned potential (OrbMol-v2, with a cheap continuum), with single points and forces by B3LYP-D4 in C-PCM water in PySCF (38 atoms): 3,333 s on 16 vCPUs (AMD EPYC).", "a search by a learned potential (OrbMol-v2, with a cheap continuum and a closed-shell stand-in for the centre), with single points by B3LYP-D4 in C-PCM water in PySCF (38 atoms): 3,174 s on 16 vCPUs (AMD EPYC).", "a search by a learned potential (OrbMol-v2, with a cheap continuum and a closed-shell stand-in for the centre), with single points and forces by B3LYP-D4 in C-PCM water in PySCF (41 atoms): 5,054 s on 16 vCPUs (AMD EPYC).", "relaxation of the likeliest forms by B3LYP-D4 in C-PCM water, in PySCF (41 atoms): 3,692 s on 32 vCPUs (Intel Xeon).", "def2-TZVPD single points in PySCF, in four functionals in SMD water, and in ωB97M-V also in C-PCM and a vacuum, 2 runs (38 atoms): 1,372 to 1,855 s each on 16 vCPUs (AMD EPYC).", "def2-TZVPD single points in PySCF, in three functionals in SMD water (68 atoms): 1,746 s on 60 vCPUs (Intel Xeon)."]}